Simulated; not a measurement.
{"formula": "Ba2ScInTe5", "space_group": "Cmc2_1", "property": "electric field gradients and quadrupole couplings", "method": {"name": "r²SCAN+rVV10", "program": "dft", "known_error": "In our tests on 74 crystals, 83 quadrupole couplings of various elements lay typically 10% from the measured ones, and within 25% four times in five, though small ones can be far off."}, "notes": ["The gradients are for atoms at rest. Vzz is the tensor's principal value of largest size. A coupling is the size of eQVzz/h, for the isotope's tabulated quadrupole moment Q (Stone, IAEA, INDC(NDS)-0833, 2021). A site's number counts its element's sites in the structure's order.", "Spin–orbit coupling is left out, which can move the gradients at and beside In and Te. In our tests it moved some heavy elements' by next to nothing, and Bi's in Bi₂Se₃ by over half.", "The remaining notes are on the crystal's structure and ground state.", "Without spin–orbit coupling, a narrow gap in r²SCAN+rVV10 of a compound of Sb, Te, Hg or Tl can be too wide as well as too narrow.", "With spin–orbit coupling a gap in r²SCAN+rVV10 is usually too narrow, so it needn't be nearer the real one than the gap without."], "caution": "Some of these results are doubtful; see the notes after them.", "structure": {"cell": {"a": 4.477, "b": 20.053, "c": 14.099}, "sites": [["Ba", "4a", 0, 0.1203, 0], ["Ba", "4a", 0, 0.1328, 0.3715], ["Sc", "4a", 0, 0.2104, 0.6654], ["In", "4a", 0, 0.443, 0.2494], ["Te", "4a", 0, 0.0533, 0.6306], ["Te", "4a", 0, 0.2915, 0.031], ["Te", "4a", 0, 0.3071, 0.3124], ["Te", "4a", 0, 0.3516, 0.6831], ["Te", "4a", 0, 0.4955, 0.9216]], "relaxed_in": "r²SCAN+rVV10", "starting_structure": "a calculated one from the Alexandria database"}, "values": {"sites": {"Ba1": {"Vzz_1e21_V_per_m2": -5.21, "asymmetry": 0.69, "isotope": "137Ba", "quadrupole_coupling_size_MHz": 29.7, "highest_NQR_line_MHz": 16.0}, "Ba2": {"Vzz_1e21_V_per_m2": -3.07, "asymmetry": 0.98, "isotope": "137Ba", "quadrupole_coupling_size_MHz": 17.5, "highest_NQR_line_MHz": 10.1}, "Sc": {"Vzz_1e21_V_per_m2": 0.88, "asymmetry": 0.36, "isotope": "45Sc", "quadrupole_coupling_size_MHz": 4.69, "highest_NQR_line_MHz": 0.992}, "In": {"Vzz_1e21_V_per_m2": 8.62, "asymmetry": 0.86, "Vzz_axis": "towards a neighbouring Te", "isotope": "115In", "quadrupole_coupling_size_MHz": 161, "highest_NQR_line_MHz": 25.2}, "Te1": {"Vzz_1e21_V_per_m2": -27.6, "asymmetry": 0.83}, "Te2": {"Vzz_1e21_V_per_m2": -9.54, "asymmetry": 0.79}, "Te3": {"Vzz_1e21_V_per_m2": 14.5, "asymmetry": 0.56}, "Te4": {"Vzz_1e21_V_per_m2": -5.92, "asymmetry": 0.24}, "Te5": {"Vzz_1e21_V_per_m2": 41.2, "asymmetry": 0.08}}}, "ground_state": {"method": "r²SCAN+rVV10", "program": "dft", "energy_above_hull_meV_per_atom": 5, "magnetic_order": "none"}, "notes_on_the_results": {"notes": ["By Löwdin's projections, In's p orbital along the axis of Vzz holds 0.56 electrons, and the two across it 0.62 each on average. These counts move charge from anions to cations, so they compare only between sites with like neighbours, and to about 0.03 electron. In our tests an imbalance of under 0.2 electron followed the gradient poorly.", "Where the asymmetry is near 1, Vzz's sign and axis say little."]}, "run_times": {"this_property": ["r²SCAN+rVV10 single point with electric field gradients (18 atoms, 81 k-points): 28 s on 16 vCPUs (AMD EPYC).", "r²SCAN+rVV10 single point (18 atoms, 81 k-points): 40 s on 16 vCPUs (AMD EPYC).", "Together these used 18 vCPU-minutes."]}}